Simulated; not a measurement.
{"material": "amorphous Ge₃₁As₁₂Te₄₇Se₁₀", "nominal_atomic_percent": {"As": 12.0, "Ge": 31.0, "Se": 10.0, "Te": 47.0}, "how_its_cells_were_made": "A learned potential (a NEP) cooled 6 melts of about 100 atoms (starting temperature 1200 K) at 0.7 K/ps, under 0.3 GPa, and another, PET-MAD, annealed them. VASP, in r²SCAN+rVV10 without spin, then relaxed each glass's atoms and volume at 0 K. The melts were cooled under a load, which was chosen to bring six trial glasses near their measured densities. So fast a quench leaves more disorder than a real glass has, and the composition may really crystallise or unmix.", "cell": "Number 5 of 6. One cell's values scatter about the glass's.", "atoms_in_the_cell": {"As": 12, "Ge": 31, "Se": 10, "Te": 47}, "structure": {"method": "A learned potential's quench, last relaxed in r²SCAN+rVV10 by our DFT code.", "cubic_cell_side_angstrom": 14.728, "positions_angstrom": {"As": [[9.22, 2.59, 7.27], [0.44, 10.91, 1.6], [0.11, 14.68, 9.94], [4.34, 13.5, 12.77], [11.73, 14.66, 7.85], [13.21, 0.52, 4.49], [8.56, 9.3, 5.84], [14.23, 2.25, 0.48], [11.03, 14.47, 5.48], [9.84, 1.9, 4.96], [10.93, 4.21, 13.63], [1.05, 4.56, 3.32]], "Ge": [[12.46, 6.75, 2.1], [1.91, 4.09, 8.2], [11.92, 2.88, 0.82], [2.03, 0.29, 6.77], [6.11, 2.17, 12.5], [9.87, 11.67, 8.95], [12.28, 9.15, 10.2], [3.05, 6.06, 3.32], [9.98, 2.21, 12.57], [3.04, 6.55, 13.89], [12.77, 13.93, 2.44], [11.46, 10.39, 0.78], [6.72, 8.66, 13.85], [4.14, 9.24, 2.17], [13.98, 12.18, 8.03], [6.1, 14.68, 1.26], [9.29, 5.1, 7.39], [3.43, 7.83, 11.42], [11.65, 8.97, 7.76], [12.14, 7.29, 6.0], [2.55, 9.95, 8.48], [13.72, 2.31, 12.81], [4.22, 1.47, 6.36], [6.04, 9.37, 8.26], [6.38, 11.88, 4.39], [0.53, 4.47, 0.91], [4.4, 2.83, 4.34], [8.57, 5.36, 10.54], [7.62, 0.82, 4.6], [8.14, 13.53, 12.39], [8.87, 9.78, 12.85]], "Se": [[12.86, 4.45, 12.24], [6.35, 8.4, 5.95], [9.77, 11.52, 14.3], [4.41, 11.31, 8.0], [9.31, 8.69, 8.07], [7.71, 13.57, 3.17], [4.48, 5.1, 4.98], [5.03, 9.46, 12.29], [6.53, 2.5, 3.3], [2.44, 4.2, 14.27]], "Te": [[1.27, 1.82, 11.54], [0.39, 13.74, 12.38], [6.41, 0.22, 6.85], [9.47, 14.31, 9.08], [11.62, 4.39, 2.91], [7.39, 6.17, 12.91], [10.34, 8.08, 1.33], [7.03, 5.9, 8.5], [1.52, 4.69, 10.68], [14.26, 6.76, 0.2], [8.36, 2.72, 10.56], [13.56, 8.15, 4.01], [4.79, 6.78, 1.33], [2.7, 10.44, 0.27], [2.73, 8.5, 4.24], [10.77, 0.58, 1.43], [11.71, 11.62, 3.06], [14.64, 8.16, 10.74], [11.95, 0.49, 12.19], [10.79, 8.13, 12.15], [13.7, 10.22, 14.21], [10.99, 5.63, 9.34], [3.75, 13.93, 2.34], [2.4, 13.79, 9.06], [4.28, 3.1, 8.36], [6.62, 10.05, 2.5], [1.21, 6.32, 6.95], [7.8, 11.74, 6.62], [0.34, 2.24, 7.23], [0.24, 13.49, 5.43], [9.83, 6.34, 5.17], [6.33, 12.48, 14.25], [12.14, 11.69, 10.53], [8.11, 1.57, 14.29], [11.86, 11.28, 6.56], [3.94, 0.94, 14.15], [13.39, 5.15, 6.79], [6.01, 14.59, 10.95], [7.91, 11.18, 10.86], [11.63, 2.51, 8.25], [1.43, 10.44, 10.84], [4.84, 5.45, 11.94], [3.82, 7.66, 8.6], [0.31, 13.54, 1.22], [3.86, 12.45, 4.72], [2.27, 2.22, 2.98], [0.49, 10.02, 6.91]]}}, "density": {"method": "The volume that VASP's r²SCAN+rVV10 gave after the learned potential's quench.", "known_error": "It was about 4% under the measured density in 32 chalcogenide glasses and films.", "g_per_cm3": 5.17}, "thermal_conductivity": {"method": "Calculated by the harmonic theory of Allen and Feldman, in r²SCAN+rVV10 without spin, by our plane-wave PAW DFT code. That relaxed the cell's atoms again at its volume, to 0.003 eV/Å, and found its force constants by perturbation theory, at 300 eV and Γ. They were interpolated to 4×4×4 wavevectors. The long-ranged forces of the Born charges are left out in this cell, where the filled and empty levels at that k-point, which may be a defect's, lie within 0.5 eV, and the levels there are smeared by 0.05 eV. A mode's diffusivity sums its couplings to the others by the heat flux, and we gave that sum's delta function a Gaussian's standard deviation of 0.33 meV, which is four spacings of the lower half of the modes. The modes have Bose–Einstein statistics, and the structure is frozen at every temperature. Anharmonicity, the long free paths of sound waves, any electrons' heat and a film's interfaces are left out.", "known_error": "It usually reads low, and it failed its check on changes. For about 35 chalcogenide glasses and films at room temperature, it gave a median of about 0.75 of the measured value, and 0.6 to 1.15 for eight in ten. Most bulk selenides read about 0.7, as did Ge₂Sb₂Te₅, the best-measured film, while one laboratory's films and two Te-rich glasses mostly read high. It followed the changes among bulk Ge–Ga–Se glasses, but among like tellurides it did worse than assuming none. Other temperatures are unchecked, and many such glasses soften or crystallise below 600 K.", "at_300_k_w_per_m_k": 0.139, "along_x_y_and_z_at_300_k_w_per_m_k": [0.136, 0.15, 0.131], "by_temperature_w_per_m_k": {"100 K": 0.13, "150 K": 0.135, "200 K": 0.137, "250 K": 0.138, "300 K": 0.139, "400 K": 0.14, "500 K": 0.14, "600 K": 0.14}}, "run_times": ["r²SCAN+rVV10 relaxation, perturbation theory and Allen–Feldman sums in our DFT code (100 atoms): 1,293 s on 16 vCPUs (AMD EPYC)."]}